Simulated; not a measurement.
{"formula": "CsRbRhF6", "space_group": "P3m1", "property": "magnetic ground state among collinear orders", "method": {"name": "r²SCAN", "program": "dft", "known_error": "On insulators without a U in our tests, it told rightly whether a magnet has a net moment or is an antiferromagnet in 124 of 135, missed measured ordered moments by 0.4 μB on average, and gave an order to 9 of 22 that really have none. Its competing phases and elements may have used any of our builds. Put on one zero, their energies agreed within 0.13 meV per atom in nine of ten, but about one magnetic run in fifty ended in another state."}, "notes": ["The moments are spins alone, and a site's is that within a sphere whose radius is about 0.4 of its atom's shortest bond. That holds only a third to three quarters of a 4d or 5d ion's spin.", "A label such as F1 counts that element's sites, in the structure's order."], "caution": "Some of these results are doubtful; see the notes after them.", "values": {"magnetic_order": "antiferromagnetic", "kind_of_order_is_decided_in_this_method": true, "net_moment_μB_per_formula_unit": 0.0, "site_moments_μB": {"Rh": [0.59, -0.59], "F1": [0.04, -0.04], "F2": [0.04, -0.04]}, "list_of_orders": [{"order": "the ground state's order (spins opposed in all of the Rh–Rh pairs at 4.91 Å and none at 6.08 Å)", "energy_meV_per_magnetic_atom": -1.4}, {"order": "spins opposed in all of the Rh–Rh pairs at 4.91 Å and 2/3 at 6.08 Å", "energy_meV_per_magnetic_atom": -1.2}, {"order": "parallel spins", "energy_meV_per_magnetic_atom": 0}, {"order": "spins opposed in none of the Rh–Rh pairs at 4.91 Å and 2/3 at 6.08 Å", "energy_meV_per_magnetic_atom": 0.2}]}, "structure": {"cell": {"a": 6.077, "c": 4.911}, "sites": [["Cs", "1a", 0, 0, 0], ["Rb", "1b", "1/3", "2/3", 0.4211], ["Rh", "1c", "2/3", "1/3", 0.703], ["F", "3d", 0.5138, 0.4862, 0.9189], ["F", "3d", 0.8177, 0.1823, 0.4834]], "relaxed_in": "r²SCAN", "starting_structure": "a calculated one from the Alexandria database"}, "ground_state": {"method": "r²SCAN", "program": "dft", "energy_above_hull_meV_per_atom": 7}, "notes_on_the_results": {"notes": ["By their coarse meshes of k-points, the list's energies can be several meV off.", "Spins are opposed in all of the Rh–Rh pairs at 4.91 Å and in none at 6.08 Å. The spins form alternating (001) layers, 4.9 Å apart.", "This is the lowest state found from five collinear starts. The list's distances and energies, per Rh, are from rougher runs with fewer k-points, on the structure relaxed from parallel spins. With the full k-points, and relaxed only where that promised a gain, this state lies 1.4 meV per Rh below parallel spins. Relaxing this order promised next to no gain, so its structure is the one to which the parallel start relaxed. The list leaves out the state without moments, which lies at +290.", "Without a U, the gap in r²SCAN of a compound with moments on an open d shell can be several times too narrow.", "The ground state leaves out spin–orbit coupling, which is strong on Rh, and can change or remove the moments, and with them the order and any gap."]}}